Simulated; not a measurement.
{"formula": "Li4Ga3Si3O12Br", "space_group": "P-43n", "property": "band gap", "method": {"name": "HSE06, without phonons or spin–orbit coupling, but for the values that name the coupling", "program": "dft"}, "notes": ["The change that spin–orbit coupling makes to the gap is from HSE06 made self-consistent with it."], "values": {"band_gap_eV": 5.61, "gap_type": "indirect, but nearly direct", "valence_top_at": "M", "conduction_bottom_at": "Γ", "least_direct_gap_eV": 5.62, "least_direct_gap_at": "Γ", "band_gap_with_spin_orbit_eV": 5.48, "gap_type_with_spin_orbit": "direct", "valence_top_with_spin_orbit_at": "Γ", "least_direct_gap_with_spin_orbit_eV": 5.48}, "structure": {"cell": {"a": 8.551}, "sites": [["Li", "8e", 0.1785, 0.1785, 0.1785], ["Ga", "6c", 0.25, 0.5, 0], ["Si", "6d", 0.25, 0, 0.5], ["O", "24i", 0.0967, 0.3725, 0.6464], ["Br", "2a", 0, 0, 0]], "relaxed_in": "r²SCAN", "starting_structure": "a calculated one from the Materials Project"}, "ground_state": {"method": "r²SCAN", "program": "dft", "energy_above_hull_meV_per_atom": 0, "band_gap_eV": 4.76, "magnetic_order": "none"}, "notes_on_the_results": {"on_the_method": {"known_error": "In our tests on crystals other than halides to which it gave 4 to 6 eV, HSE06 missed 14 measured band gaps by 0.4 eV on average, nearly always too narrow, and 28 edges of absorption by as much, either way."}}, "run_times": {"this_property": ["HSE06 single point with band energies (46 atoms, 3×3×3 k-mesh, bands at 3 k-points): 51 s on 32 vCPUs (AMD EPYC).", "r²SCAN+SOC single point with band energies (46 atoms, 3×3×3 k-mesh, with a search for the band edges over many further k-points): 26 s on 16 vCPUs (AMD EPYC).", "HSE06+SOC single point with band energies (46 atoms, 3×3×3 k-mesh, bands at 1 k-point): 25 min on 16 vCPUs (Intel Xeon).", "Together these used 7.1 vCPU-hours."]}}